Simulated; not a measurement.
{"title": "NH₂* + H* → NH* + H₂(g), at two bonded surface atoms (Al–NH₂ and N–H) on AlN(10-10)", "sort": "elimination from an adsorbed fragment", "process": "epitaxy on AlN from the vapour, or its doping, pretreatment or contamination", "equation": "NH₂* + H* → NH* + H₂(g)", "surface": "AlN(10-10): the unreconstructed m-plane. It is clean but for the reacting site. The site is two bonded surface atoms (Al and N), of which the first bears NH₂ and the second H. In the equation, * marks a group on the surface.", "series": [{"series": "elimination from an adsorbed fragment, as the crystal changes (reaction: NH₂* + H* → NH* + H₂(g); face: (10-10); cover of the other sites: none; site: two bonded surface atoms)", "what_changes": "the crystal", "here": "AlN, at two bonded surface atoms (Al–NH₂ and N–H)"}, {"series": "elimination from an adsorbed fragment, as the reaction changes (crystal: AlN; face: (10-10); cover of the other sites: none; site: two bonded surface atoms)", "what_changes": "the reaction", "here": "NH₂* + H* → NH* + H₂(g), at two bonded surface atoms (Al–NH₂ and N–H)"}], "method": {"slab": "The slab has 6 atomic layers, and was built at the bulk's r²SCAN+rVV10 lattice constants. Its lowest two layers are held, as is the underside's ending of H. The top's reconstruction and cover were chosen, and weren't tested against others. For this record DFT relaxed all but the 48 held atoms of the slab's 116 (Al₄₈N₄₉H₁₉), in a periodic cell of 12.42 by 9.95 Å at 90° (1.23 nm²) that is 22.5 Å high.", "dft": "Plane-wave PAW DFT in our DFT code, with a cutoff of 510 eV (around which the plane waves fade out), a 2×2 mesh of k-points shifted from Γ by 0.5 and 0.5 of a step, Gaussian smearing of 0.02 eV and a dipole correction. Each gas is one molecule in a box, at the same cutoff. Structures were converged on r²SCAN+rVV10's own forces, to 0.03 eV/Å unless a doubt says otherwise, by our optimiser, in which a learned potential only chooses the next point. Each energy is then a single point with a search for lower electronic states, magnetic ones included. The values in HSE06-D3(BJ), rev-vdW-DF2 and RPBE are such single points on r²SCAN+rVV10's structures, and not those methods' own minima or saddles. RPBE has no dispersion term, so can put a state that dispersion binds, as it does a large adsorbed molecule, far too high.", "search": "Paths were searched with the potential PET-MAD (PET-MAD-S 1.6, learned from r²SCAN without spin), with D3(BJ) added. From 4 choices of reacting atoms it relaxed 97 poses with the bonds half made, tried to climb from 3 of them to saddles, and drove the bonds from 26 other starts, and found 3 paths, repeats included. The choices were of these sorts: the group's H leaves with the other site's H; the group's H leaves with the other site's H, and its N atom bonds to that site. 2 of the lowest paths were then tried in DFT. The record gives one that runs downhill from the gas if there is one, and otherwise the lowest, preferring those without side reactions. Each saddle has a negative curvature in DFT, and was followed down on both sides. A lower path, or another reaction altogether, may exist.", "zero_point_terms": "They are harmonic, from the vibrations of 8 atoms at and around the reacting bonds, with all the others held. Each is for r²SCAN+rVV10's own states, and needn't suit a method whose value is between others. ", "warnings": "The optimiser's points go through the program's interface for dynamics, which can warn of a trajectory's energy whenever the search jumps to an unrelated structure. A real change of electronic state at a given structure shows against its single point, and is then listed as a doubt."}, "known_errors": ["This sort of step hasn't been checked against measurements. Where 17 of our saddles' energies from the gas were set against experiments, mostly for small molecules on silicon and metals, r²SCAN+rVV10 was off by 0.38 eV on average (70% of their mean size), and too low in 16. On the same structures the error was 0.30 eV (55%) in rev-vdW-DF2, 0.28 eV (51%) in RPBE.", "In 94 random steps of this kind, a second search with two to four times the tries found a path more than 0.1 eV lower, or one with no barrier, in 6, where barriers averaged 1.0 eV. Six slower ones hadn't ended, and neither search can find a mechanism that wasn't among its routes.", "On our structures, mostly of non-metals, VASP's single points repeated 133 of r²SCAN+rVV10's barriers to 0.008 eV on average (1% of their mean size), and 159 reaction energies to 0.012 eV (1%). A finer k-mesh moved such values by under 0.01 eV on average (under 1%), and by 0.17 eV at most.", "Energies are electronic ones, extrapolated to no smearing, with no zero-point, thermal or entropy terms and no spin–orbit coupling. They hold for this slab and coverage, and the slab's size wasn't varied for this case."], "doubts": ["Some of these results are doubtful; see the notes after them."], "reacting_bonds": {"site_and_mechanism": "the group's H leaves with the other site's H", "bonds_to_form": ["H115–H113"], "bonds_to_break": ["N114–H115", "N6–H113"]}, "outcome": "One saddle was found on the path.", "values": [{"quantity": "barrier"}, {"quantity": "reverse barrier, with further reactions"}, {"quantity": "reaction energy, with further reactions"}, {"quantity": "reaction energy to the lowest product found", "definition": "The same equation's energy, to the lowest product of a separate search over sites and conformers, which a learned potential proposed and DFT relaxed. No path to that product was calculated. This case's series take this value. Its route or site, before it relaxed: the group's H leaves with the other site's H, and its N atom bonds to that site. In it N6 is bonded to N114, Al27, Al26 and Al2; N114 is bonded to H115, N6 and Al2.", "eV": {"r²SCAN+rVV10": 4.17, "HSE06-D3(BJ)": 4.2, "rev-vdW-DF2": 3.91, "RPBE": 3.81}, "agreement": "The slab's 3 methods with dispersion agree on the sign, and span 0.29 eV, or 7% of r²SCAN+rVV10's value. RPBE, without dispersion, has the same sign as r²SCAN+rVV10."}, {"quantity": "reaction energy before anything leaves, with further reactions"}, {"quantity": "desorption energy of what leaves, with further reactions"}], "states": {"about": "All of these are r²SCAN+rVV10's, unless a key names another method. An atom's number is its place in the cell, and a bonded neighbour is any atom within about 1.3 times the sum of the covalent radii, which at a saddle can be a mere contact. Energies count from the surface before the step, with any arriving gas far away. An imaginary wavenumber is from DFT's curvature along a direction that the optimiser's model gave, so its size is a lower limit. Stiff vibrations are the harmonic ones above 1300 cm⁻¹, of the atoms around the reacting bonds alone. Atoms' moments are Hirshfeld's. A slab's gap and edges are those of the whole thin slab at its k-points, surface states and underside included, so they aren't the material's own. Those points omit Γ, so they can overstate even the slab's gap, and serve only to compare states. Where a molecule has no bound empty level, its LUMO is a state of its box. The dipole is the whole cell's, and is positive where its positive end is on top.", "in_order": [{"state": "the surface before the step", "is": "a minimum", "energy_eV": 0.0, "lengths_Å": {"H115–H113": 2.75, "N114–H115": 1.02, "N6–H113": 1.02}, "stiff_vibrations_per_cm": [1575, 3434, 3441, 3532], "bonded_neighbours_Å": {"N6": "H113 1.02, Al27 1.90, Al2 1.91, Al26 1.91", "H113": "N6 1.02", "N114": "H115 1.02, H116 1.02, Al2 1.99, Al1 2.07", "H115": "N114 1.02"}, "bader_charges_e": {"N6": -2.02, "H113": 0.34, "N114": -1.58, "H115": 0.36}, "gap_eV": {"r²SCAN+rVV10": 3.1, "HSE06-D3(BJ)": 3.82}, "band_edges_from_the_vacuum_eV": {"r²SCAN+rVV10": {"highest_filled": -5.1, "lowest_empty": -2.01}, "HSE06-D3(BJ)": {"highest_filled": -5.59, "lowest_empty": -1.77}}, "dipole_e_Å": 1.31}, {"state": "the path's start", "is": "a minimum", "energy_eV": 0.0, "lengths_Å": {"H115–H113": 2.74, "N114–H115": 1.02, "N6–H113": 1.02}}, {"state": "the saddle", "is": "a saddle", "energy_eV": 5.56, "lengths_Å": {"H115–H113": 0.82, "N114–H115": 1.87, "N6–H113": 1.87}, "angles_deg": {"N114–H115–H113": 110, "N6–H113–H115": 139}, "imaginary_wavenumber_per_cm": 638, "stiff_vibrations_per_cm": [3060, 3351], "bonded_neighbours_Å": {"N6": "Al2 1.82, Al26 1.84, Al27 1.84", "H113": "H115 0.82", "N114": "H116 1.03, Al2 1.91, Al1 1.97", "H115": "H113 0.82"}, "bader_charges_e": {"N6": -2.12, "H113": 0.07, "N114": -1.28, "H115": -0.01}, "moments_muB": {"cell": 0.0, "N114": -0.27, "N6": 0.26}, "gap_eV": {"r²SCAN+rVV10": 0.56, "HSE06-D3(BJ)": 1.27}, "dipole_e_Å": 1.02}, {"state": "the path's end", "is": "a minimum", "energy_eV": 4.53, "lengths_Å": {"H115–H113": 0.75, "N114–H115": 3.09, "N6–H113": 3.01}, "stiff_vibrations_per_cm": [1322, 3354, 4284], "bonded_neighbours_Å": {"N6": "Al2 1.77, Al27 1.81, Al26 1.81", "H113": "H115 0.75", "N114": "H116 1.03, N22 1.63, Al1 1.89, Al2 1.89", "H115": "H113 0.75"}, "bader_charges_e": {"N6": -2.43, "H113": 0.0, "N114": -1.23, "H115": -0.01}, "gap_eV": {"r²SCAN+rVV10": 3.31, "HSE06-D3(BJ)": 4.06}, "dipole_e_Å": 1.08, "other_bonds_since_the_reactants": "N22–N114 formed"}, {"state": "the surface after the step", "is": "a minimum", "stiff_vibrations_per_cm": [1320, 3355], "bonded_neighbours_Å": {"N6": "Al2 1.77, Al27 1.81, Al26 1.81", "N114": "H116 1.03, N22 1.63, Al2 1.89, Al1 1.89"}, "bader_charges_e": {"N6": -2.43, "N114": -1.23}, "gap_eV": {"r²SCAN+rVV10": 3.3, "HSE06-D3(BJ)": 4.04}, "band_edges_from_the_vacuum_eV": {"r²SCAN+rVV10": {"highest_filled": -5.57, "lowest_empty": -2.27}, "HSE06-D3(BJ)": {"highest_filled": -6.07, "lowest_empty": -2.02}}, "dipole_e_Å": 1.01, "other_bonds_since_the_reactants": "N22–N114 formed"}, {"state": "the leaving gas", "is": "a molecule of H₂", "lengths_Å": {"H115–H113": 0.74}, "stiff_vibrations_per_cm": [4431], "bonded_neighbours_Å": {"H113": "H115 0.74", "H115": "H113 0.74"}, "bader_charges_e": {"H113": 0.0, "H115": 0.0}, "homo_lumo_gap_eV": {"r²SCAN+rVV10": 10.91, "HSE06-D3(BJ)": 11.49}}]}, "structures": {"about": "Positions in Å of the reacting groups and the atoms that hold them, with the vacuum along +z. The slab is periodic in its plane, so two bonded atoms may be printed a cell apart. The minima and saddles are r²SCAN+rVV10's.", "the path's start": "Al1 1.72 2.54 13.77; Al2 4.48 2.41 13.76; N6 4.64 4.31 13.74; N22 3.09 1.84 12.69; Al26 3.05 4.93 12.88; Al27 6.24 4.92 12.92; H113 4.59 4.63 14.71; N114 3.15 2.16 15.23; H115 3.14 2.73 16.07; H116 3.13 1.19 15.53", "the saddle": "Al1 1.64 2.59 13.72; Al2 4.59 2.51 13.66; N6 4.64 4.32 13.68; N22 3.08 1.77 12.75; Al26 3.08 4.94 12.91; Al27 6.22 4.92 12.95; H113 4.12 4.09 15.46; N114 3.17 2.11 14.87; H115 3.72 3.55 15.92; H116 3.15 1.16 15.29", "the path's end": "Al1 1.54 2.63 13.70; Al2 4.68 2.62 13.72; N6 4.66 4.39 13.69; N22 3.10 1.74 12.87; Al26 3.11 4.94 12.93; Al27 6.22 4.93 12.93; H113 5.80 2.80 15.98; N114 3.10 1.92 14.49; H115 5.77 2.05 16.04; H116 3.09 0.96 14.86"}, "notes_on_the_results": {"doubts": ["On this path the group's N atom doesn't bond to the site that has lost its H. So the path's reaction energy, and any reverse barrier, are those of a form that lies well above the lowest product.", "As relaxed, the surface differs from the surface as it was built and described: it has gained 1 Al–N bond.", "The search met a form of the surface 0.23 eV below the one that it began from, and energies count from the lower. A state that doesn't share that form may be too high by about as much.", "By the path's end, N22–N114 formed too. The equation doesn't show that, and the energies include it.", "The single point of the saddle has a force of 0.45 eV/Å, where the run that made its structure had 0.02. That run had no spin, and the single point has moments."]}, "run_times": ["relaxations with the learned potential PET-MAD and D3(BJ) (116 atoms): 75 s on 8 vCPUs (Intel Xeon).", "search for the step's paths with the learned potential PET-MAD and D3(BJ) (116 atoms): 3,941 s on 16 vCPUs (Intel Xeon).", "r²SCAN+rVV10 relaxation in our DFT code, with the learned potential PET-MAD choosing the steps, 4 runs (114 to 116 atoms): 46 to 92 s each on 16 vCPUs (AMD EPYC, Intel Xeon).", "r²SCAN+rVV10 single point in our DFT code, with a search for lower electronic states, 8 runs (114 to 116 atoms): 67 to 382 s each on 16 vCPUs (AMD EPYC, Intel Xeon).", "r²SCAN+rVV10 search for saddles and their ends in our DFT code, with the learned potential PET-MAD choosing the steps, 2 runs (116 atoms): 693 to 14,903 s each on 16 vCPUs (AMD EPYC).", "r²SCAN+rVV10 relaxation of a molecule in our DFT code, with the learned potential PET-MAD choosing the steps (2 atoms): 19 s on 8 vCPUs (AMD EPYC).", "r²SCAN+rVV10 single point of a molecule in our DFT code, with a search for lower electronic states (2 atoms): 24 s on 8 vCPUs (AMD EPYC).", "rev-vdW-DF2 single point of a molecule in our DFT code, with a search for lower electronic states (2 atoms): 18 s on 8 vCPUs (Intel Xeon).", "RPBE single point of a molecule in our DFT code, with a search for lower electronic states (2 atoms): 11 s on 8 vCPUs (Intel Xeon).", "HSE06-D3(BJ) single point of a molecule in our DFT code, with a search for lower electronic states (2 atoms): 14 s on 8 vCPUs (AMD EPYC 9755).", "rev-vdW-DF2 single point in our DFT code, with a search for lower electronic states, 2 runs (114 to 116 atoms): 46 to 59 s each on 16 vCPUs (AMD EPYC, Intel Xeon).", "RPBE single point in our DFT code, with a search for lower electronic states, 2 runs (114 to 116 atoms): 29 to 43 s each on 16 vCPUs (AMD EPYC).", "HSE06-D3(BJ) single point in our DFT code, with a search for lower electronic states (116 atoms): 420 s on 16 vCPUs (Intel Xeon).", "rev-vdW-DF2 single points on 3 structures in our DFT code, with a search for lower electronic states (116 atoms): 432 s on 16 vCPUs (AMD EPYC).", "RPBE single points on 3 structures in our DFT code, with a search for lower electronic states (116 atoms): 153 s on 16 vCPUs (AMD EPYC).", "HSE06-D3(BJ) single points on 3 structures in our DFT code, with a search for lower electronic states (116 atoms): 55 s on one H100.", "r²SCAN+rVV10 force constants by finite differences in our DFT code, 4 runs (114 to 116 atoms): 470 to 874 s each on 16 vCPUs (Intel Xeon).", "r²SCAN+rVV10 force constants by finite differences in our DFT code (2 atoms): 30 s on 8 vCPUs (AMD EPYC 9755).", "search for the lowest product with the learned potential PET-MAD and D3(BJ) (116 atoms): 340 s on 16 vCPUs (AMD EPYC).", "HSE06-D3(BJ) single point in our DFT code, with a search for lower electronic states (114 atoms): 16 s on one H100.", "ωB97M-V single point in our DFT code, with a search for lower electronic states (114 atoms): 42 s on one H100."]}